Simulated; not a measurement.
{"what": "Modifying a surface, as before an etch: added HF, on bare monoclinic HfO₂(-111)", "coverage": "14 HF molecules in the cell, which is 10.7 per nm², or 14/3 for each (1×1) cell of the unreconstructed face", "series": "The coverage changes, through 1, 2, 4, 7, 9 and 14 in the cell.", "method": "Plane-wave PAW DFT in our DFT code, with a smooth cutoff centred on 570 eV, a Γ-centred 2×2 mesh, a dipole correction, and Gaussian smearing of 0.02 eV, extrapolated to zero. Slabs and gases were relaxed in r²SCAN+rVV10. RPBE, rev-vdW-DF2 and HSE06 are single points on the r²SCAN+rVV10 structures and lattice, and of those only rev-vdW-DF2 has dispersion. The cell keeps the untreated lattice, so a modified layer can be strained. Energies have no zero-point, thermal or spin–orbit terms, and none is a barrier. Each slab's energy had a search for lower electronic states, spin-polarised ones included (a lighter one in HSE06). Each gas is the lowest of a few shapes, in each functional's own lowest spin, which needn't be the measured ground state.", "starting_surface": "Hf₃₆O₇₂, over 131.0 Å². The slab was cut from the bulk crystal, with 3 trilayers, of which the lowest is held. Its back is bare and relaxed.", "search": "Basin hopping with short anneals, on the learned potentials PET-MAD-XS and PET-MAD-S (1.6), which have no spin, tried 10,544 structures, with the added atoms on the surface, in its bonds and beneath it. From the lowest, 200 more were tried on another learned potential. The lowest structures on like materials and with other added elements were also tried here, first on a learned potential. The structure shown was missed by this coverage's own search, and made from the lowest on a material with other elements of the same groups. The surface's own atoms could move, but none was added or lost. A structure didn't count if a molecule had come off (but for a hydride that hydrogen bonds hold), if two like added atoms had bonded, if one lay among the held atoms, or if it stood over 6 Å above the starting top. DFT calculated 20 of them and relaxed 13, with PET-MAD-S choosing the optimiser's steps. The lowest in this cell needn't be the real surface's form, nor one that it can reach.", "known_errors": "This surface's values haven't been checked against measurements. On elemental metals, r²SCAN+rVV10 overbound 14 measured adatoms by a mean 12% of their bonds (0.41 eV), and RPBE erred by 5%. Against nine measured enthalpies of reactions among main-group gases, the bare electronic energies were off by a mean 2% (0.16 eV) in r²SCAN+rVV10, 8% in RPBE, 5% in rev-vdW-DF2 and 2% in HSE06. Against four of tungsten's fluorides, which also lack spin–orbit coupling, r²SCAN+rVV10 overbound by a mean 7% (0.9 eV). Removal energies haven't been checked against measurements, and aren't etch rates. They can jump by several eV between coverages, with how well the hole heals. Of about 1,600 whose remaining atoms another calculation also reached, a fifth were over 10% lower with the rest in its lowest known form. RPBE's removal energies can be far below the others'. In one test each on Si, TiN and HfO₂, relaxing the slabs in RPBE at its own volume raised them by 1, 5 and 19% (up to 0.65 eV), which closed under a fifth of that difference. A second search, twice as hard and from another seed, ended over 0.05 eV a cell above or below the first in 3 of 78 plain overlayers, and in 33 of 76 rebuilt layers. Those 33 differed by a median 3% of the mean reaction energy (0.04 eV), and four by over 10%. On the same structures and one k-point, VASP differed from our DFT code by a mean 0.7% in both 173 reaction energies (0.01 eV) and 100 removal energies (0.03 eV). Lower structures can still have been missed. A rebuilt layer's shift of levels depends on the structure that its search ended in, which all the methods share. In 76 such layers a second search moved it by a mean 22% (0.24 eV) in r²SCAN+rVV10, and by up to 2 eV, with a change of sign. It moved 78 plain overlayers' shifts by a mean 4%, and seven of those by 0.05 to 0.5 eV.", "lowest_structure_in_r²SCAN+rVV10": "Back bonds broken in the cell: 14. Added atoms that lie beneath a neighbour, other than H on N, O or a halogen: 1. Atoms other than H, N, O, S and halogens that lie over 1.2 Å from the starting places that they best match: 1 Hf (up to 3.2 Å; 1 lifted by over 1.5 Å, and at most 2.4). Still whole: 0 of the 14 HF. New bonds among the surface's own atoms: 1 Hf–O. Formed, and still on the surface: 5 H₂O (4 bonded to an atom of the surface).", "reaction_energies_eV (negative is downhill)": [{"reaction": "HF(g) → HF(surface, split or whole)", "mean_from_the_starting_surface": {"r²SCAN+rVV10": -1.56, "RPBE": -0.95, "rev-vdW-DF2": -1.35, "HSE06": -1.29}, "methods_on_its_sign": "they agree", "mean_from_9_to_14_in_the_cell": {"r²SCAN+rVV10": -0.96, "RPBE": -0.46, "rev-vdW-DF2": -0.81, "HSE06": -0.7}}], "taking_off_an_atom": {"about": "The energy to take one atom of the surface into the gas, alone or with ligands from within 5 Å. PET-MAD-S ranked up to 12 unlike atoms that have enough within that reach, mostly with only their own and the nearest others, and DFT relaxed what the easiest of those left behind. That had no further search, so each value is an upper bound on its reaction's energy in this cell. A lone atom was taken from a modified site. Bonds and moves are net changes, since a like atom can drop into the hole. Only these products were tried.", "from_this_surface": [{"leaves_as": "HfF₄(g)", "its_unpaired_electrons_in_r²SCAN+rVV10": 0, "energy_eV": {"r²SCAN+rVV10": 3.23, "RPBE": 1.61, "rev-vdW-DF2": 2.67, "HSE06": 2.47}, "methods_on_the_sign": "they agree", "bonds_cut": {"Hf–F": 2, "Hf–O": 1}, "its_ligands": "It had 4 of its 4 ligands already.", "atoms_tried": 4, "largest_move_of_the_rest_Å": 1.0}, {"leaves_as": "H₂O(g)", "its_unpaired_electrons_in_r²SCAN+rVV10": 0, "energy_eV": {"r²SCAN+rVV10": 1.01, "RPBE": 0.57, "rev-vdW-DF2": 0.94, "HSE06": 0.81}, "methods_on_the_sign": "they agree", "its_ligands": "It had 2 of its 2 ligands already.", "atoms_tried": 12, "largest_move_of_the_rest_Å": 0.8}]}, "the_modified_layer": {"about": "All in r²SCAN+rVV10, as means over each group. For the surface's own atoms, two numbers are the values before and after the modification. Bonds are judged by distance. A back bond joins two of the starting surface's atoms, other than H and terminal groups, and counts as broken once it's 25% longer or another atom has gone into it. ICOHP (more negative for a stronger covalent bond, and not a bond energy) and the bond order ICOBI come from our DFT code's own, still provisional projection, and compare only between bonds of the same elements. Bader's charges are left out where their basins are in doubt. Löwdin's depend on the projection, and show only trends.", "added_atoms": [{"atoms": "6 F, bonded to 1 Hf", "height_over_those_Å": 1.3, "Bader_charge_e": -0.75, "Löwdin_charge_e": -0.49, "F–Hf": {"length_Å": 1.979, "range_Å": [1.9, 2.07], "ICOHP_eV": -5.99, "ICOBI": 0.67}}, {"atoms": "4 F, bonded to 3 Hf", "height_over_those_Å": 0.3, "Bader_charge_e": -0.79, "Löwdin_charge_e": -0.44, "F–Hf": {"length_Å": 2.247, "range_Å": [2.11, 2.56], "ICOHP_eV": -2.88, "ICOBI": 0.27}}, {"atoms": "3 F, bonded to 2 Hf", "height_over_those_Å": 1.13, "Bader_charge_e": -0.77, "Löwdin_charge_e": -0.47, "F–Hf": {"length_Å": 2.142, "range_Å": [2.11, 2.19], "ICOHP_eV": -3.76, "ICOBI": 0.38}}, {"atoms": "1 F, bonded to 2 Hf, with at least one of those over 0.6 Å above it", "height_over_those_Å": 0.6, "Bader_charge_e": -0.78, "Löwdin_charge_e": -0.48, "F–Hf": {"length_Å": 2.165, "range_Å": [2.07, 2.26], "ICOHP_eV": -3.7, "ICOBI": 0.38}}, {"atoms": "14 H, bonded to 1 O", "height_over_those_Å": 0.34, "Bader_charge_e": 0.64, "Löwdin_charge_e": 0.42, "H–O": {"length_Å": 0.976, "ICOHP_eV": -9.19, "ICOBI": 0.74}}], "lowest_and_highest_added_atom_over_the_starting_top_Å": [-1.96, 3.3], "mean_distance_to_the_nearest_like_added_atom_Å": {"H": 1.81, "F": 2.71}, "the_surface's_atoms": [{"atoms": "4 Hf, bonded to 1 F of the added atoms", "rise_Å": -0.08, "Bader_charge_e": [2.69, 2.75], "change_of_Löwdin_charge_e": 0.05, "back_bonds_an_atom": {"before": 6.8, "kept": 6.2, "broken": 0.5, "new": {"O": 0.2}}, "kept_back_bonds": {"to": "O", "length_Å": [2.172, 2.152], "ICOHP_eV": [-4.21, -4.3], "ICOBI": [0.51, 0.508]}}, {"atoms": "4 Hf, bonded to 2 F of the added atoms", "rise_Å": 0.04, "Bader_charge_e": [2.69, 2.76], "change_of_Löwdin_charge_e": -0.01, "back_bonds_an_atom": {"before": 6.0, "kept": 5.0, "broken": 1.0}, "kept_back_bonds": {"to": "O", "length_Å": [2.117, 2.099], "ICOHP_eV": [-4.78, -4.92], "ICOBI": [0.607, 0.583]}}, {"atoms": "3 Hf, bonded to 3 F of the added atoms", "rise_Å": 0.08, "Bader_charge_e": [2.69, 2.8], "change_of_Löwdin_charge_e": 0.07, "back_bonds_an_atom": {"before": 6.0, "kept": 5.0, "broken": 1.0}, "kept_back_bonds": {"to": "O", "length_Å": [2.131, 2.139], "ICOHP_eV": [-4.68, -4.51], "ICOBI": [0.585, 0.536]}}, {"atoms": "1 lifted Hf, bonded to 5 F of the added atoms", "rise_Å": 2.41, "Bader_charge_e": [2.69, 2.83], "change_of_Löwdin_charge_e": 0.25, "back_bonds_an_atom": {"before": 6.0, "kept": 1.0, "broken": 5.0}, "kept_back_bonds": {"to": "O", "length_Å": [2.255, 2.121], "ICOHP_eV": [-3.74, -4.43], "ICOBI": [0.481, 0.533]}}, {"atoms": "4 O, bonded to 1 H of the added atoms", "rise_Å": 0.06, "Bader_charge_e": [-1.32, -1.31], "change_of_Löwdin_charge_e": 0.0, "back_bonds_an_atom": {"before": 2.8, "kept": 2.0, "broken": 0.8}, "kept_back_bonds": {"to": "Hf", "length_Å": [2.071, 2.114], "ICOHP_eV": [-5.45, -4.67], "ICOBI": [0.695, 0.543]}}, {"atoms": "2 O, bonded to 2 H of the added atoms", "rise_Å": 1.02, "Bader_charge_e": [-1.32, -1.25], "change_of_Löwdin_charge_e": 0.09, "back_bonds_an_atom": {"before": 2.5, "kept": 0.5, "broken": 2.0, "new": {"Hf": 0.5}}, "kept_back_bonds": {"to": "Hf", "length_Å": [2.107, 2.245], "ICOHP_eV": [-5.22, -3.44], "ICOBI": [0.696, 0.403]}}, {"atoms": "3 lifted O, bonded to 2 H of the added atoms", "rise_Å": 2.28, "Bader_charge_e": [-1.31, -1.22], "change_of_Löwdin_charge_e": 0.04, "back_bonds_an_atom": {"before": 2.7, "kept": 0.7, "broken": 2.0}, "kept_back_bonds": {"to": "Hf", "length_Å": [2.11, 2.261], "ICOHP_eV": [-4.79, -3.37], "ICOBI": [0.578, 0.39]}}], "broken_back_bonds_in_the_cell": 14, "held_by_hydrogen_bonds_alone": {"H₂O": 1}}, "levels_eV": {"about": "The edges are the highest filled and lowest empty levels on the mesh, from the vacuum over the top face. The whole slab's are often states of its untreated back, so the upper half's take only levels with a third or more of their weight above about the starting slab's middle, and can jump by 1 eV or more as a level crosses that share. They are a thin slab's, which may be surface states, and aren't the bulk's ionisation energy or electron affinity.", "edges": {"r²SCAN+rVV10": {"before": {"whole_slab": [-6.84, -2.36], "upper_half": [-6.84, -2.36]}, "after": {"whole_slab": [-6.87, -2.41], "upper_half": [-7.41, -2.41]}}, "HSE06": {"before": {"whole_slab": [-7.53, -1.91], "upper_half": [-7.53, -1.91]}, "after": {"whole_slab": [-7.66, -2.05], "upper_half": [-8.21, -2.05]}}}, "rise_of_the_vacuum_level_over_the_held_atoms'_potential": {"r²SCAN+rVV10": 0.02, "RPBE": 0.05, "rev-vdW-DF2": -0.05, "HSE06": 0.12}}, "other_structures": {"others_that_r²SCAN+rVV10_relaxed_to_within_0.01_to_0.2_eV_a_cell": 0, "some_with_other_sites_or_bonds (which needn't be the next lowest)": [{"r²SCAN+rVV10_energy_above_this_one_eV_a_cell": 0.47, "added_atoms": "14 H bonded to 1 O; 8 F bonded to 1 Hf; 3 F bonded to 2 Hf; 2 F bonded to 2 Hf, with at least one of those over 0.6 Å above it; 1 F bonded to 3 Hf, with at least one of those over 0.6 Å above it. Broken bonds of the surface's own: 10."}, {"r²SCAN+rVV10_energy_above_this_one_eV_a_cell": 2.56, "added_atoms": "10 H bonded to 1 O; 8 F bonded to 1 Hf; 4 H bonded to 1 F; 2 F bonded to 1 H; 2 F bonded to 1 H and 1 Hf; 2 F bonded to 2 Hf. Broken bonds of the surface's own: 0."}]}, "structure": {"about": "Relaxed in r²SCAN+rVV10, in Cartesian Å, and without its 45 deepest atoms.", "cell": [[11.87, 0.0, 0.0], [-4.945, 11.033, 0.0], [0.0, 0.0, 28.0]], "added": ["H 9.79 1.34 14.08", "F -2.67 8.38 13.70", "F 0.09 9.11 13.21", "H 10.15 0.79 12.66", "H 10.30 3.05 12.61", "H -1.91 4.56 12.31", "H 6.41 7.80 12.25", "H 8.18 1.24 12.23", "F -1.67 10.97 12.20", "H 5.37 8.95 12.08", "H 2.88 4.46 11.84", "F -1.07 7.03 11.76", "F 5.47 10.56 11.72", "H 7.09 0.19 11.67", "F 4.67 3.81 11.51", "H 1.50 3.80 11.45", "H 6.28 5.30 11.44", "F -3.65 9.20 11.43", "H 3.16 1.15 11.16", "F 3.26 6.69 11.03", "F 8.20 3.50 10.95", "F 1.36 9.92 10.84", "F 0.39 2.59 10.76", "H 5.43 0.53 10.21", "F 0.12 5.04 9.72", "F 6.42 8.74 9.62", "F 4.22 5.20 9.48", "H -0.40 10.08 8.81"], "others": ["O 9.73 1.55 13.14", "Hf -1.56 9.01 12.28", "O -1.29 3.86 12.10", "O 5.48 7.97 12.02", "O 7.46 1.09 11.59", "O 2.01 4.63 11.44", "O 6.56 6.00 10.83", "O 2.99 1.86 10.51", "O -1.53 8.94 10.16", "O 4.02 9.06 10.11", "O 9.66 1.61 10.09", "O -2.27 5.38 10.06", "Hf 4.99 7.22 9.93", "Hf -1.43 3.45 9.90", "O 5.61 1.38 9.80", "Hf 5.14 10.71 9.68", "Hf 4.46 3.09 9.64", "Hf -1.15 7.00 9.62", "O 0.92 7.40 9.61", "O 0.24 0.11 9.57", "Hf 7.60 2.02 9.54", "Hf 2.10 5.72 9.47", "Hf -3.42 9.46 9.39", "O 6.39 3.72 9.23", "Hf 2.17 9.06 9.22", "Hf 7.71 5.30 9.20", "Hf 1.43 1.71 9.12", "O 8.02 0.04 8.88", "O 2.43 3.67 8.88", "O -3.14 7.43 8.87", "O 3.26 7.24 8.59", "O -2.41 11.01 8.58", "O 8.84 3.51 8.55", "O 6.11 6.49 8.34", "O -0.27 2.71 8.34", "O 0.42 9.90 8.32", "O 5.19 10.27 7.65", "O -1.07 6.58 7.63", "O 4.42 2.79 7.60", "O 1.63 5.61 7.34", "O 7.22 1.89 7.28", "O -3.97 9.29 7.27", "O 2.43 9.19 7.08", "O 8.05 5.50 7.08", "O 1.74 1.86 7.02", "Hf 8.39 0.11 6.77", "Hf -2.83 7.46 6.76", "Hf 2.79 3.78 6.75", "O -1.56 9.04 6.58", "O 4.05 5.36 6.57", "O 9.64 1.68 6.54", "Hf -2.67 10.88 6.48", "Hf 2.94 7.19 6.47", "Hf 8.51 3.49 6.47", "Hf 5.99 5.95 6.31", "Hf -0.31 2.27 6.27", "Hf 0.38 9.59 6.24", "O 4.88 7.79 6.22", "O -1.40 4.11 6.21", "O 4.23 0.40 6.19", "Hf 6.15 9.41 6.06", "Hf 5.49 2.02 6.06", "Hf -0.12 5.71 6.05"]}, "run_times": ["r²SCAN+rVV10 relaxation of the starting surface in our DFT code, with other functionals' single points (108 atoms): 774 s on 16 vCPUs (AMD EPYC).", "r²SCAN+rVV10 relaxations of a gas in our DFT code, with other functionals' single points, 3 runs (2 to 5 atoms): 202 to 1,851 s each on 8 vCPUs (AMD EPYC).", "relaxations with the treatment undone, on the learned potential PET-MAD-S (1.6): 40 s on 16 vCPUs (AMD EPYC 9755).", "HSE06 single points in our DFT code, from r²SCAN+rVV10's states (108 atoms): 64 s on one H200.", "basin hopping on the learned potentials PET-MAD-XS and PET-MAD-S (1.6), 2 runs (136 atoms): 4,474 to 4,632 s each on 16 vCPUs (AMD EPYC).", "random changes to structures, with no calculation: 10 s on 4 vCPUs (AMD EPYC).", "relaxations with a learned potential, and not DFT, 4 runs (136 atoms): 2 to 25 s each on one shared H100.", "r²SCAN+rVV10 relaxations of a coverage's candidates in our DFT code, with other functionals' single points, 2 runs (136 atoms): 1,761 to 5,449 s each on 16 vCPUs (AMD EPYC 9755, Intel Xeon).", "r²SCAN+rVV10 relaxations of the surfaces that products leave behind, in our DFT code, with other functionals' single points (133 atoms): 6,426 s on 16 vCPUs (AMD EPYC 9755).", "HSE06 single points in our DFT code, from r²SCAN+rVV10's states (136 atoms): 165 s on one H100."]}